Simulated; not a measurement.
{"series": "A molecule breaks one of a surface atom's bonds (the etchant: CHF₃; the proton's relay: none; the surface: amorphous SiO₂ with 4.1 F per nm²; the site: 1; the atom's end groups at first: F; the kind of bond: one to the solid; the earlier steps' gas: HF)", "what_changes": "the number of earlier steps on that atom", "about": "These values are gathered from the members' own records, and the series may have further members that aren't given here. A pair of members is compared in the methods that have both. The methods disagree on it if two put it in opposite orders, each by more than any stated margin, and it's otherwise too close to tell if one is within that margin. Signs are counted likewise. A percentage is null where the mean size is within the margin. Agreement between methods doesn't show that they're right.", "quantities": [{"quantity": "the barrier from the lowest earlier minimum on the surface to the saddle, in eV", "methods_and_checks": ["Plane-wave PAW DFT on slabs in VASP 6.6.1, with no zero-point terms. A learned potential proposed the structures, r²SCAN+rVV10 converged them, and any other method is a single point on those. Where 17 saddles from the same search were set against experiments, mostly for small molecules on silicon and metals, r²SCAN+rVV10's energy from the gas was off by 0.38 eV on average (70% of their mean size), and too low in 16. Against seven measured activation energies of eliminations from silanes, halodisilanes and germanes in the gas, r²SCAN+rVV10 with zero-point terms was off by 0.18 eV on average (8%), and missed our mark on the changes between like reactions (0.28 eV off, or about 100% of their mean size). On those molecules ωB97M-V (7%) and CCSD(T) (5%) met our marks. The highest step of one atom's removal didn't predict the measured activation energies of eight whole etches of Si and SiO₂, and missed our mark. Three of those, all by halogens or their atoms, had a stage for which no path to a stable product was found, and the other five were off by 0.8 eV on average (about 80%). These checks, and any counts of repeated searches, are from calculations in our DFT code, another code. The quickest 26 of 28 steps that were searched afresh in both codes had the same sort of outcome, though in one a search found only a part of the path. Their r²SCAN+rVV10 barriers and other energies differed by a mean 0.018 eV (under 2%), and by at most 0.05 eV but for two reaction energies (0.13 and 0.28 eV), whose searches probably found different products. The other 2 weren't compared. RPBE has no dispersion term, so can put a state that dispersion binds, as it does a large adsorbed molecule, far too high. The methods' agreement is therefore also counted without it. A value “on a cluster” is a hybrid's on the slab, corrected to the named method on a cluster that is cut from it, and so isn't independent of that hybrid's."], "members": [{"member": "0, (*O)₃SiF, bond to *O (a back bond)", "note": "Its own record lists a doubt.", "r²SCAN+rVV10": 2.85, "CCSD(T) on a cluster": 3.19, "HSE06-D3(BJ)": 3.13, "rev-vdW-DF2": 2.71, "RPBE": 3.1, "ωB97M-V on a cluster": 3.04}, {"member": "1, (*O)₂SiF₂, bond to *O (a back bond)", "note": "Its own record lists a doubt.", "r²SCAN+rVV10": 2.48, "CCSD(T) on a cluster": 2.83, "HSE06-D3(BJ)": 2.76, "rev-vdW-DF2": 2.42, "RPBE": 2.8, "ωB97M-V on a cluster": 2.65}, {"member": "2, (*O)SiF₃, bond to *O (a back bond)", "note": "Its own record lists a doubt.", "r²SCAN+rVV10": 2.92, "CCSD(T) on a cluster": 3.37, "HSE06-D3(BJ)": 3.33, "rev-vdW-DF2": 2.95, "RPBE": 3.69, "ωB97M-V on a cluster": 3.2}], "agreement": {"margin": 0.03, "all methods but CCSD(T) on a cluster and RPBE and ωB97M-V on a cluster": {"on_each_member's_sign": {"agree": 3, "disagree": 0}, "on_each_pair's_order": {"agree": 3, "disagree": 0}}, "all methods": {"on_each_member's_sign": {"agree": 3, "disagree": 0}, "on_each_pair's_order": {"agree": 3, "disagree": 0}}, "HSE06-D3(BJ) against r²SCAN+rVV10": {"on_each_member's_sign": {"agree": 3, "disagree": 0}, "on_each_pair's_order": {"agree": 3, "disagree": 0}, "mean_difference": 0.323, "mean_absolute_difference_as_percent_of_the_mean_size": 11.8, "mean_absolute_difference_in_changes_between_members_as_percent_of_their_mean_size": 29.5}, "rev-vdW-DF2 against r²SCAN+rVV10": {"on_each_member's_sign": {"agree": 3, "disagree": 0}, "on_each_pair's_order": {"agree": 3, "disagree": 0}, "mean_difference": -0.0567, "mean_absolute_difference_as_percent_of_the_mean_size": 2.8, "mean_absolute_difference_in_changes_between_members_as_percent_of_their_mean_size": 38.6}, "CCSD(T) on a cluster against r²SCAN+rVV10": {"on_each_member's_sign": {"agree": 3, "disagree": 0}, "on_each_pair's_order": {"agree": 3, "disagree": 0}, "mean_difference": 0.38, "mean_absolute_difference_as_percent_of_the_mean_size": 13.8, "mean_absolute_difference_in_changes_between_members_as_percent_of_their_mean_size": 25.0}, "RPBE against r²SCAN+rVV10": {"on_each_member's_sign": {"agree": 3, "disagree": 0}, "on_each_pair's_order": {"agree": 3, "disagree": 0}, "mean_difference": 0.447, "mean_absolute_difference_as_percent_of_the_mean_size": 16.2, "mean_absolute_difference_in_changes_between_members_as_percent_of_their_mean_size": 118.2}, "ωB97M-V on a cluster against r²SCAN+rVV10": {"on_each_member's_sign": {"agree": 3, "disagree": 0}, "on_each_pair's_order": {"agree": 3, "disagree": 0}, "mean_difference": 0.213, "mean_absolute_difference_as_percent_of_the_mean_size": 7.8, "mean_absolute_difference_in_changes_between_members_as_percent_of_their_mean_size": 25.0}}}, {"quantity": "the largest rise on the whole way from the reactants to the products, any desorption included, in eV", "methods_and_checks": ["Plane-wave PAW DFT on slabs in VASP 6.6.1, with no zero-point terms. A learned potential proposed the structures, r²SCAN+rVV10 converged them, and any other method is a single point on those. Where 17 saddles from the same search were set against experiments, mostly for small molecules on silicon and metals, r²SCAN+rVV10's energy from the gas was off by 0.38 eV on average (70% of their mean size), and too low in 16. Against seven measured activation energies of eliminations from silanes, halodisilanes and germanes in the gas, r²SCAN+rVV10 with zero-point terms was off by 0.18 eV on average (8%), and missed our mark on the changes between like reactions (0.28 eV off, or about 100% of their mean size). On those molecules ωB97M-V (7%) and CCSD(T) (5%) met our marks. The highest step of one atom's removal didn't predict the measured activation energies of eight whole etches of Si and SiO₂, and missed our mark. Three of those, all by halogens or their atoms, had a stage for which no path to a stable product was found, and the other five were off by 0.8 eV on average (about 80%). These checks, and any counts of repeated searches, are from calculations in our DFT code, another code. The quickest 26 of 28 steps that were searched afresh in both codes had the same sort of outcome, though in one a search found only a part of the path. Their r²SCAN+rVV10 barriers and other energies differed by a mean 0.018 eV (under 2%), and by at most 0.05 eV but for two reaction energies (0.13 and 0.28 eV), whose searches probably found different products. The other 2 weren't compared. RPBE has no dispersion term, so can put a state that dispersion binds, as it does a large adsorbed molecule, far too high. The methods' agreement is therefore also counted without it. A value “on a cluster” is a hybrid's on the slab, corrected to the named method on a cluster that is cut from it, and so isn't independent of that hybrid's."], "members": [{"member": "0, (*O)₃SiF, bond to *O (a back bond)", "note": "Its own record lists a doubt.", "r²SCAN+rVV10": 2.85, "CCSD(T) on a cluster": 3.19, "HSE06-D3(BJ)": 3.13, "rev-vdW-DF2": 2.71, "RPBE": 3.24, "ωB97M-V on a cluster": 3.04}, {"member": "1, (*O)₂SiF₂, bond to *O (a back bond)", "note": "Its own record lists a doubt.", "r²SCAN+rVV10": 2.48, "CCSD(T) on a cluster": 2.83, "HSE06-D3(BJ)": 2.76, "rev-vdW-DF2": 2.42, "RPBE": 3.03, "ωB97M-V on a cluster": 2.65}, {"member": "2, (*O)SiF₃, bond to *O (a back bond)", "note": "Its own record lists a doubt.", "r²SCAN+rVV10": 2.92, "CCSD(T) on a cluster": 3.37, "HSE06-D3(BJ)": 3.33, "rev-vdW-DF2": 2.95, "RPBE": 3.83, "ωB97M-V on a cluster": 3.2}], "agreement": {"margin": 0.03, "all methods but CCSD(T) on a cluster and RPBE and ωB97M-V on a cluster": {"on_each_member's_sign": {"agree": 3, "disagree": 0}, "on_each_pair's_order": {"agree": 3, "disagree": 0}}, "all methods": {"on_each_member's_sign": {"agree": 3, "disagree": 0}, "on_each_pair's_order": {"agree": 3, "disagree": 0}}, "HSE06-D3(BJ) against r²SCAN+rVV10": {"on_each_member's_sign": {"agree": 3, "disagree": 0}, "on_each_pair's_order": {"agree": 3, "disagree": 0}, "mean_difference": 0.323, "mean_absolute_difference_as_percent_of_the_mean_size": 11.8, "mean_absolute_difference_in_changes_between_members_as_percent_of_their_mean_size": 29.5}, "rev-vdW-DF2 against r²SCAN+rVV10": {"on_each_member's_sign": {"agree": 3, "disagree": 0}, "on_each_pair's_order": {"agree": 3, "disagree": 0}, "mean_difference": -0.0567, "mean_absolute_difference_as_percent_of_the_mean_size": 2.8, "mean_absolute_difference_in_changes_between_members_as_percent_of_their_mean_size": 38.6}, "CCSD(T) on a cluster against r²SCAN+rVV10": {"on_each_member's_sign": {"agree": 3, "disagree": 0}, "on_each_pair's_order": {"agree": 3, "disagree": 0}, "mean_difference": 0.38, "mean_absolute_difference_as_percent_of_the_mean_size": 13.8, "mean_absolute_difference_in_changes_between_members_as_percent_of_their_mean_size": 25.0}, "RPBE against r²SCAN+rVV10": {"on_each_member's_sign": {"agree": 3, "disagree": 0}, "on_each_pair's_order": {"agree": 3, "disagree": 0}, "mean_difference": 0.617, "mean_absolute_difference_as_percent_of_the_mean_size": 22.4, "mean_absolute_difference_in_changes_between_members_as_percent_of_their_mean_size": 118.2}, "ωB97M-V on a cluster against r²SCAN+rVV10": {"on_each_member's_sign": {"agree": 3, "disagree": 0}, "on_each_pair's_order": {"agree": 3, "disagree": 0}, "mean_difference": 0.213, "mean_absolute_difference_as_percent_of_the_mean_size": 7.8, "mean_absolute_difference_in_changes_between_members_as_percent_of_their_mean_size": 25.0}}}, {"quantity": "the saddle's energy from the gas, in eV", "methods_and_checks": ["Plane-wave PAW DFT on slabs in VASP 6.6.1, with no zero-point terms. A learned potential proposed the structures, r²SCAN+rVV10 converged them, and any other method is a single point on those. Where 17 saddles from the same search were set against experiments, mostly for small molecules on silicon and metals, r²SCAN+rVV10's energy from the gas was off by 0.38 eV on average (70% of their mean size), and too low in 16. Against seven measured activation energies of eliminations from silanes, halodisilanes and germanes in the gas, r²SCAN+rVV10 with zero-point terms was off by 0.18 eV on average (8%), and missed our mark on the changes between like reactions (0.28 eV off, or about 100% of their mean size). On those molecules ωB97M-V (7%) and CCSD(T) (5%) met our marks. The highest step of one atom's removal didn't predict the measured activation energies of eight whole etches of Si and SiO₂, and missed our mark. Three of those, all by halogens or their atoms, had a stage for which no path to a stable product was found, and the other five were off by 0.8 eV on average (about 80%). These checks, and any counts of repeated searches, are from calculations in our DFT code, another code. The quickest 26 of 28 steps that were searched afresh in both codes had the same sort of outcome, though in one a search found only a part of the path. Their r²SCAN+rVV10 barriers and other energies differed by a mean 0.018 eV (under 2%), and by at most 0.05 eV but for two reaction energies (0.13 and 0.28 eV), whose searches probably found different products. The other 2 weren't compared. RPBE has no dispersion term, so can put a state that dispersion binds, as it does a large adsorbed molecule, far too high. The methods' agreement is therefore also counted without it. A value “on a cluster” is a hybrid's on the slab, corrected to the named method on a cluster that is cut from it, and so isn't independent of that hybrid's."], "members": [{"member": "0, (*O)₃SiF, bond to *O (a back bond)", "note": "Its own record lists a doubt.", "r²SCAN+rVV10": 2.45, "CCSD(T) on a cluster": 2.88, "HSE06-D3(BJ)": 2.81, "rev-vdW-DF2": 2.38, "RPBE": 3.24, "ωB97M-V on a cluster": 2.72}, {"member": "1, (*O)₂SiF₂, bond to *O (a back bond)", "note": "Its own record lists a doubt.", "r²SCAN+rVV10": 2.07, "CCSD(T) on a cluster": 2.54, "HSE06-D3(BJ)": 2.48, "rev-vdW-DF2": 2.12, "RPBE": 3.03, "ωB97M-V on a cluster": 2.36}, {"member": "2, (*O)SiF₃, bond to *O (a back bond)", "note": "Its own record lists a doubt.", "r²SCAN+rVV10": 2.57, "CCSD(T) on a cluster": 3.12, "HSE06-D3(BJ)": 3.08, "rev-vdW-DF2": 2.68, "RPBE": 3.83, "ωB97M-V on a cluster": 2.95}], "agreement": {"margin": 0.03, "all methods but CCSD(T) on a cluster and RPBE and ωB97M-V on a cluster": {"on_each_member's_sign": {"agree": 3, "disagree": 0}, "on_each_pair's_order": {"agree": 3, "disagree": 0}}, "all methods": {"on_each_member's_sign": {"agree": 3, "disagree": 0}, "on_each_pair's_order": {"agree": 3, "disagree": 0}}, "HSE06-D3(BJ) against r²SCAN+rVV10": {"on_each_member's_sign": {"agree": 3, "disagree": 0}, "on_each_pair's_order": {"agree": 3, "disagree": 0}, "mean_difference": 0.427, "mean_absolute_difference_as_percent_of_the_mean_size": 18.1, "mean_absolute_difference_in_changes_between_members_as_percent_of_their_mean_size": 30.0}, "rev-vdW-DF2 against r²SCAN+rVV10": {"on_each_member's_sign": {"agree": 3, "disagree": 0}, "on_each_pair's_order": {"agree": 3, "disagree": 0}, "mean_difference": 0.03, "mean_absolute_difference_as_percent_of_the_mean_size": 3.2, "mean_absolute_difference_in_changes_between_members_as_percent_of_their_mean_size": 36.0}, "CCSD(T) on a cluster against r²SCAN+rVV10": {"on_each_member's_sign": {"agree": 3, "disagree": 0}, "on_each_pair's_order": {"agree": 3, "disagree": 0}, "mean_difference": 0.483, "mean_absolute_difference_as_percent_of_the_mean_size": 20.5, "mean_absolute_difference_in_changes_between_members_as_percent_of_their_mean_size": 24.0}, "RPBE against r²SCAN+rVV10": {"on_each_member's_sign": {"agree": 3, "disagree": 0}, "on_each_pair's_order": {"agree": 3, "disagree": 0}, "mean_difference": 1.0, "mean_absolute_difference_as_percent_of_the_mean_size": 42.5, "mean_absolute_difference_in_changes_between_members_as_percent_of_their_mean_size": 94.0}, "ωB97M-V on a cluster against r²SCAN+rVV10": {"on_each_member's_sign": {"agree": 3, "disagree": 0}, "on_each_pair's_order": {"agree": 3, "disagree": 0}, "mean_difference": 0.313, "mean_absolute_difference_as_percent_of_the_mean_size": 13.3, "mean_absolute_difference_in_changes_between_members_as_percent_of_their_mean_size": 22.0}}}, {"quantity": "the adsorption energy, in eV", "methods_and_checks": ["Plane-wave PAW DFT on slabs in VASP 6.6.1, with no zero-point terms. A learned potential proposed the structures, r²SCAN+rVV10 converged them, and any other method is a single point on those. Where 17 saddles from the same search were set against experiments, mostly for small molecules on silicon and metals, r²SCAN+rVV10's energy from the gas was off by 0.38 eV on average (70% of their mean size), and too low in 16. Against seven measured activation energies of eliminations from silanes, halodisilanes and germanes in the gas, r²SCAN+rVV10 with zero-point terms was off by 0.18 eV on average (8%), and missed our mark on the changes between like reactions (0.28 eV off, or about 100% of their mean size). On those molecules ωB97M-V (7%) and CCSD(T) (5%) met our marks. The highest step of one atom's removal didn't predict the measured activation energies of eight whole etches of Si and SiO₂, and missed our mark. Three of those, all by halogens or their atoms, had a stage for which no path to a stable product was found, and the other five were off by 0.8 eV on average (about 80%). These checks, and any counts of repeated searches, are from calculations in our DFT code, another code. The quickest 26 of 28 steps that were searched afresh in both codes had the same sort of outcome, though in one a search found only a part of the path. Their r²SCAN+rVV10 barriers and other energies differed by a mean 0.018 eV (under 2%), and by at most 0.05 eV but for two reaction energies (0.13 and 0.28 eV), whose searches probably found different products. The other 2 weren't compared. RPBE has no dispersion term, so can put a state that dispersion binds, as it does a large adsorbed molecule, far too high. The methods' agreement is therefore also counted without it. A value “on a cluster” is a hybrid's on the slab, corrected to the named method on a cluster that is cut from it, and so isn't independent of that hybrid's."], "members": [{"member": "0, (*O)₃SiF, bond to *O (a back bond)", "note": "Its own record lists a doubt.", "r²SCAN+rVV10": -0.4, "CCSD(T) on a cluster": -0.32, "rev-vdW-DF2": -0.33, "RPBE": 0.15, "ωB97M-V on a cluster": -0.32}, {"member": "1, (*O)₂SiF₂, bond to *O (a back bond)", "note": "Its own record lists a doubt.", "r²SCAN+rVV10": -0.41, "CCSD(T) on a cluster": -0.29, "HSE06-D3(BJ)": -0.27, "rev-vdW-DF2": -0.3, "RPBE": 0.23, "ωB97M-V on a cluster": -0.29}, {"member": "2, (*O)SiF₃, bond to *O (a back bond)", "note": "Its own record lists a doubt.", "r²SCAN+rVV10": -0.34, "CCSD(T) on a cluster": -0.25, "HSE06-D3(BJ)": -0.25, "rev-vdW-DF2": -0.27, "RPBE": 0.14, "ωB97M-V on a cluster": -0.25}]}, {"quantity": "the reaction energy, in eV", "methods_and_checks": ["Plane-wave PAW DFT on slabs in VASP 6.6.1, with no zero-point terms. A learned potential proposed the structures, r²SCAN+rVV10 converged them, and any other method is a single point on those. Where 17 saddles from the same search were set against experiments, mostly for small molecules on silicon and metals, r²SCAN+rVV10's energy from the gas was off by 0.38 eV on average (70% of their mean size), and too low in 16. Against seven measured activation energies of eliminations from silanes, halodisilanes and germanes in the gas, r²SCAN+rVV10 with zero-point terms was off by 0.18 eV on average (8%), and missed our mark on the changes between like reactions (0.28 eV off, or about 100% of their mean size). On those molecules ωB97M-V (7%) and CCSD(T) (5%) met our marks. The highest step of one atom's removal didn't predict the measured activation energies of eight whole etches of Si and SiO₂, and missed our mark. Three of those, all by halogens or their atoms, had a stage for which no path to a stable product was found, and the other five were off by 0.8 eV on average (about 80%). These checks, and any counts of repeated searches, are from calculations in our DFT code, another code. The quickest 26 of 28 steps that were searched afresh in both codes had the same sort of outcome, though in one a search found only a part of the path. Their r²SCAN+rVV10 barriers and other energies differed by a mean 0.018 eV (under 2%), and by at most 0.05 eV but for two reaction energies (0.13 and 0.28 eV), whose searches probably found different products. The other 2 weren't compared. RPBE has no dispersion term, so can put a state that dispersion binds, as it does a large adsorbed molecule, far too high. The methods' agreement is therefore also counted without it. A value “on a cluster” is a hybrid's on the slab, corrected to the named method on a cluster that is cut from it, and so isn't independent of that hybrid's."], "members": [{"member": "0, (*O)₃SiF, bond to *O (a back bond)", "note": "Its own record lists a doubt. It's to the lowest product found. The path's own is -1.35 eV in r²SCAN+rVV10.", "r²SCAN+rVV10": -1.42, "HSE06-D3(BJ)": -1.32, "rev-vdW-DF2": -1.35, "RPBE": -0.91}, {"member": "1, (*O)₂SiF₂, bond to *O (a back bond)", "note": "Its own record lists a doubt. It's to the lowest product found, which is at another bond or site than the path. The path's own is -0.43 eV in r²SCAN+rVV10. r²SCAN+rVV10 chose that product, and in RPBE the record's other one is lower.", "r²SCAN+rVV10": -0.54, "HSE06-D3(BJ)": -0.29, "rev-vdW-DF2": -0.42}, {"member": "2, (*O)SiF₃, bond to *O (a back bond)", "note": "Its own record lists a doubt. It's to the lowest product found. The path's own is +0.05 eV in r²SCAN+rVV10.", "r²SCAN+rVV10": -0.13, "HSE06-D3(BJ)": 0.03, "rev-vdW-DF2": -0.16, "RPBE": -0.17}]}]}